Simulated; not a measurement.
{"material": "amorphous SiO₂/largely crystalline HfO₂ with an oxide layer of 50% Sc and 50% W", "family": "dipole layers between amorphous silica and largely crystalline hafnia", "design": {"dopant": "W", "codopant": "Sc", "share": 50}, "added_cations_1e14_per_cm2": {"Sc": 3.63, "W": 3.63}, "method": "Learned potentials made this structure. NEP89 quenched the two films, and PET-MAD relaxed them, and then, with every mass set to 25 u, melted the middle of the stack at 5000 K, held it at 3200 K for 4.5 ps, cooled it to 1400 K in 9 ps and then to 100 K, and relaxed it. r²SCAN at 500 eV (PAW, Γ point, dipole correction) then relaxed it for up to 12 steps, towards 0.12 eV/Å. Atoms tagged 0 stayed where the potentials put them, and those tagged 2 moved as one body. The undoped stacks' and crystalline oxides' values were calculated beforehand in the DFT code, with the same PAW files. A threshold shift is the vacuum step of a blank, which is the same stack with a layer of HfO₂, less this stack's.", "check_against_measurements": "This method missed its check: for six elements, differences between mean shifts were 0.32 V off, where 0.25 was allowed and predicting no change gives 0.44. That supports a large change's direction, and not its size. The other quantities are unchecked. Measured with Sc alone, in other stacks: −0.05 V for a whole film of its oxide, with fixed charge taken out (Adachi et al., ECS Transactions 11(4), 157, 2007). No measured shift was compared for W.", "limits": "There is no silicon channel, gate metal or fixed charge, and the layer was put at the interface by hand. The potentials have no explicit long-range electrostatics. PET-MAD's energies favour large dipoles more than r²SCAN's do, so it probably exaggerates differences between layers. The slab's free faces can set its gap. The melt's height is fixed by an assumed volume for each oxide, which the added thickness mostly repeats.", "note": "This is one small glass. Its step scatters from glass to glass by 0.6 to 1.2 V, depending on the layer, so only the mean of many is a prediction. A state's shares are as the DFT code divides it among the atoms, and another division would give other shares.", "zero_of_the_shifts": "The blank only adds HfO₂ to HfO₂, which should shift nothing, yet its vacuum step lies 0.26 ± 0.05 V from that of the stack with no layer, for an unknown cause. So the zero of these shifts is unsure by about that much, and those from the blank were mostly more negative than the measured ones. This layer's mean shift is negative from the blank and positive from the stack with no layer, so the calculation doesn't show which way it moves a threshold.", "threshold_shift_of_all_cells_V": {"mean": -0.121, "standard_error": 0.074, "cells": 128, "mean_from_the_stack_with_no_layer": 0.144}, "r2SCAN": {"vacuum_step_hafnia_less_silica_eV": -0.846, "slab_gap_eV": 3.73, "highest_filled_state_shares": {"O": 0.95, "Si": 0.0, "Hf": 0.05, "W": 0.0, "Sc": 0.0}, "lowest_empty_state_shares": {"O": 0.35, "Si": 0.0, "Hf": 0.05, "W": 0.5, "Sc": 0.1}, "threshold_shift_V": -0.777, "largest_force_left_eV_per_angstrom": 0.154, "dopants": {"Sc": {"effective_coordination_number": 5.43, "oxygen_bond_angstrom": 2.11, "share_of_its_oxygens_on_Si": 0.1, "share_of_its_oxygens_on_Hf": 0.48}, "W": {"effective_coordination_number": 3.99, "oxygen_bond_angstrom": 1.804, "share_of_its_oxygens_on_Si": 0.0, "share_of_its_oxygens_on_Hf": 0.33}}, "Si_O_Si_bridges": 47, "oxygens_on_one_Si": 2, "O_O_bonds": 0}, "structure_from_the_learned_potentials": {"cell_angstrom": [10.5, 10.5, 30.0], "elements": "O Si O Si O O O Si Si Si Si O O O O O O O Si O O O O O O O O Si Si O O O Si Si Si Si O O O O O Si O Si Si O O Si O O O Si Si Si O O Si O O O O O O O O O O Si Si O O Si O O O O Hf O Hf O Hf O O O O O O O Hf O O O O Hf O Hf Hf Hf Hf Hf O O O O O O O O Hf Hf O O O O O O O O Hf Hf O O Hf O Hf O O Hf O Hf O Hf O O Hf O Hf O Hf Hf O Hf O O O O O O O O W W O O W O Sc O O O O Sc O O Sc Sc O O W O", "tags": "11100011011101111000110011011101001011001111000111100000000100000100000112211211111112122112122122112222121111211122211212222222211211212212112211111111111111111111111111", "positions_angstrom": [[8.125, 5.284, 12.182], [3.274, 2.431, 13.278], [6.248, 2.323, 10.018], [8.991, 2.382, 6.506], [5.299, 9.043, 7.406], [9.316, 6.219, 5.42], [2.348, 1.084, 13.093], [8.888, 1.122, 11.806], [4.609, 7.704, 7.989], [1.999, 4.85, 11.54], [5.168, 2.603, 11.178], [1.968, 0.341, 10.62], [9.418, 9.768, 7.768], [10.474, 1.466, 12.026], [7.058, 5.33, 9.797], [2.9, 6.249, 11.494], [4.348, 5.172, 9.678], [3.86, 3.095, 8.294], [1.38, 1.75, 6.866], [6.755, 5.609, 5.413], [2.695, 3.764, 12.518], [4.42, 7.727, 9.612], [10.026, 8.776, 5.42], [5.055, 3.831, 6.154], [5.899, 3.983, 11.808], [8.615, 1.34, 10.202], [8.08, 2.36, 7.86], [4.281, 6.488, 10.652], [9.609, 5.865, 11.654], [9.59, 7.4, 12.147], [10.437, 7.407, 7.618], [7.971, 2.066, 12.723], [5.292, 5.45, 6.087], [2.692, 6.386, 6.438], [2.844, 1.15, 9.56], [8.342, 5.941, 9.046], [5.608, 6.514, 11.608], [9.602, 5.682, 10.03], [0.071, 2.704, 6.779], [8.96, 0.892, 5.802], [1.978, 4.304, 9.983], [1.262, 0.481, 12.058], [0.489, 5.14, 12.092], [9.937, 8.895, 11.645], [9.948, 10.167, 6.27], [8.339, 5.241, 7.606], [8.464, 3.611, 5.588], [7.436, 1.594, 9.154], [8.758, 9.975, 11.963], [0.762, 9.473, 12.382], [4.809, 2.097, 12.709], [4.161, 2.634, 6.772], [5.199, 0.071, 7.921], [8.218, 5.172, 5.986], [0.951, 0.298, 6.267], [2.693, 2.35, 6.1], [10.4, 7.28, 5.987], [2.547, 5.174, 7.531], [3.906, 0.121, 8.899], [10.252, 8.761, 10.039], [8.208, 7.57, 8.887], [5.4, 6.366, 7.454], [3.919, 6.022, 5.403], [6.625, 0.3, 8.628], [1.715, 1.569, 8.429], [3.714, 2.205, 10.518], [4.995, 1.237, 6.794], [9.597, 8.398, 8.618], [3.162, 4.442, 8.858], [3.12, 7.67, 7.332], [1.366, 6.71, 5.586], [6.694, 5.326, 11.358], [0.723, 4.466, 19.138], [1.886, 9.724, 24.592], [1.887, 6.226, 24.597], [3.23, 5.932, 20.192], [4.655, 4.391, 20.425], [1.884, 2.724, 24.593], [2.446, 1.174, 15.976], [5.554, 2.615, 20.969], [4.284, 1.087, 20.408], [0.266, 6.309, 20.951], [2.38, 0.63, 20.017], [5.639, 6.258, 20.934], [4.92, 0.251, 18.7], [4.291, 4.477, 22.583], [1.862, 6.79, 17.314], [9.541, 4.482, 22.582], [3.037, 7.975, 24.168], [5.295, 9.685, 20.918], [0.115, 9.716, 20.867], [9.544, 7.974, 22.584], [5.724, 4.683, 18.836], [3.034, 0.975, 24.165], [6.812, 0.977, 22.78], [1.506, 6.368, 19.312], [0.451, 9.724, 23.063], [5.702, 6.226, 23.067], [4.279, 7.791, 20.516], [9.256, 8.041, 20.475], [9.538, 0.981, 22.58], [1.566, 4.477, 22.778], [9.577, 9.728, 24.531], [9.575, 2.729, 24.533], [8.237, 6.209, 20.578], [9.579, 6.226, 24.539], [10.065, 9.39, 17.006], [2.616, 8.355, 19.636], [1.217, 9.775, 19.096], [9.461, 4.473, 20.384], [6.816, 4.478, 22.777], [0.233, 2.66, 20.948], [8.313, 2.893, 20.302], [6.081, 10.164, 13.802], [4.287, 0.976, 22.583], [7.138, 6.226, 24.596], [4.328, 9.727, 24.541], [8.098, 10.436, 15.658], [6.699, 9.743, 19.12], [8.283, 0.977, 24.165], [0.073, 1.048, 18.807], [4.328, 6.224, 24.536], [8.287, 7.975, 24.167], [1.571, 7.976, 22.777], [3.034, 4.474, 24.167], [7.135, 2.728, 24.594], [6.818, 7.975, 22.779], [5.698, 2.727, 23.067], [7.137, 9.725, 24.594], [9.118, 1.082, 20.361], [2.42, 2.17, 17.591], [5.699, 9.725, 23.068], [8.043, 9.731, 20.728], [4.366, 0.112, 15.893], [0.448, 2.727, 23.064], [6.864, 6.344, 16.885], [8.285, 4.477, 24.166], [1.562, 0.976, 22.776], [1.517, 2.559, 19.282], [0.45, 6.227, 23.067], [3.245, 2.997, 20.125], [6.903, 6.236, 19.014], [4.293, 7.982, 22.586], [4.325, 2.726, 24.535], [0.548, 1.126, 15.685], [8.954, 2.842, 17.043], [8.702, 5.181, 18.356], [7.18, 7.745, 14.672], [1.311, 8.222, 14.9], [9.683, 6.975, 16.254], [6.24, 0.279, 15.367], [5.991, 6.628, 15.339], [0.373, 4.546, 16.275], [5.375, 7.881, 18.835], [9.203, 4.535, 16.603], [5.76, 5.159, 14.36], [8.211, 8.47, 16.523], [4.507, 7.513, 15.802], [0.171, 7.933, 18.977], [7.981, 8.11, 18.681], [8.028, 0.61, 18.603], [7.012, 3.399, 13.848], [2.178, 9.588, 17.209], [3.296, 2.597, 14.852], [4.252, 9.089, 17.247], [9.507, 0.905, 16.84], [8.28, 4.517, 15.035], [6.323, 9.389, 16.921], [0.731, 7.97, 16.473], [6.404, 2.064, 15.234]]}, "structure_after_r2SCAN": {"cell_angstrom": [10.5, 10.5, 30.0], "elements": "O Si O Si O O O Si Si Si Si O O O O O O O Si O O O O O O O O Si Si O O O Si Si Si Si O O O O O Si O Si Si O O Si O O O Si Si Si O O Si O O O O O O O O O O Si Si O O Si O O O O Hf O Hf O Hf O O O O O O O Hf O O O O Hf O Hf Hf Hf Hf Hf O O O O O O O O Hf Hf O O O O O O O O Hf Hf O O Hf O Hf O O Hf O Hf O Hf O O Hf O Hf O Hf Hf O Hf O O O O O O O O W W O O W O Sc O O O O Sc O O Sc Sc O O W O", "tags": "11100011011101111000110011011101001011001111000111100000000100000100000112211211111112122112122122112222121111211122211212222222211211212212112211111111111111111111111111", "positions_angstrom": [[8.169, 5.231, 12.149], [3.31, 2.369, 13.277], [6.282, 2.304, 9.989], [8.991, 2.382, 6.506], [5.299, 9.043, 7.406], [9.316, 6.219, 5.42], [2.37, 1.012, 13.092], [8.872, 0.956, 11.754], [4.609, 7.704, 7.989], [2.029, 4.794, 11.554], [5.2, 2.564, 11.141], [1.94, 0.366, 10.617], [9.418, 9.768, 7.768], [10.432, 1.36, 12.073], [7.067, 5.324, 9.804], [2.934, 6.184, 11.51], [4.361, 5.16, 9.658], [3.86, 3.095, 8.294], [1.38, 1.75, 6.866], [6.755, 5.609, 5.413], [2.72, 3.692, 12.536], [4.441, 7.697, 9.62], [10.026, 8.776, 5.42], [5.055, 3.831, 6.154], [5.906, 3.917, 11.767], [8.656, 1.248, 10.157], [8.08, 2.36, 7.86], [4.312, 6.451, 10.663], [9.641, 5.784, 11.63], [9.684, 7.308, 12.144], [10.437, 7.407, 7.618], [7.824, 1.766, 12.634], [5.292, 5.45, 6.087], [2.692, 6.386, 6.438], [2.841, 1.146, 9.558], [8.342, 5.941, 9.046], [5.625, 6.434, 11.634], [9.625, 5.663, 9.997], [0.071, 2.704, 6.779], [8.96, 0.892, 5.802], [2.002, 4.256, 9.993], [1.253, 0.423, 12.064], [0.507, 5.033, 12.069], [10.013, 8.789, 11.626], [9.948, 10.167, 6.27], [8.339, 5.241, 7.606], [8.464, 3.611, 5.588], [7.465, 1.569, 9.143], [8.794, 9.822, 11.898], [0.824, 9.393, 12.375], [4.848, 2.015, 12.687], [4.161, 2.634, 6.772], [5.199, 0.071, 7.921], [8.218, 5.172, 5.986], [0.951, 0.298, 6.267], [2.693, 2.35, 6.1], [10.4, 7.28, 5.987], [2.547, 5.174, 7.531], [3.906, 0.121, 8.899], [10.319, 8.697, 10.018], [8.208, 7.57, 8.887], [5.4, 6.366, 7.454], [3.919, 6.022, 5.403], [6.625, 0.3, 8.628], [1.715, 1.569, 8.429], [3.74, 2.179, 10.512], [4.995, 1.237, 6.794], [9.597, 8.398, 8.618], [3.162, 4.442, 8.858], [3.12, 7.67, 7.332], [1.366, 6.71, 5.586], [6.731, 5.257, 11.375], [0.752, 3.597, 18.96], [1.954, 8.839, 24.429], [1.955, 5.342, 24.434], [3.297, 5.053, 19.993], [4.717, 3.517, 20.249], [1.952, 1.839, 24.43], [2.58, 0.717, 15.662], [5.611, 1.742, 20.801], [4.316, 0.234, 20.276], [0.321, 5.434, 20.786], [2.424, -0.219, 19.821], [5.701, 5.389, 20.764], [4.948, -0.58, 18.562], [4.359, 3.592, 22.42], [1.811, 5.817, 17.148], [9.609, 3.597, 22.419], [3.105, 7.09, 24.005], [5.342, 8.82, 20.762], [0.162, 8.848, 20.707], [9.612, 7.089, 22.42], [5.778, 3.83, 18.656], [3.101, 0.09, 24.002], [6.88, 0.092, 22.616], [1.552, 5.501, 19.152], [0.519, 8.84, 22.9], [5.77, 5.341, 22.904], [4.323, 6.915, 20.354], [9.298, 7.18, 20.313], [9.606, 0.096, 22.417], [1.634, 3.592, 22.615], [9.645, 8.844, 24.368], [9.643, 1.844, 24.37], [8.291, 5.351, 20.415], [9.647, 5.341, 24.376], [10.056, 8.543, 16.749], [2.629, 7.48, 19.544], [1.253, 8.902, 18.951], [9.514, 3.614, 20.218], [6.884, 3.593, 22.614], [0.296, 1.778, 20.779], [8.379, 2.028, 20.152], [6.005, 9.559, 13.679], [4.355, 0.091, 22.42], [7.206, 5.341, 24.433], [4.396, 8.842, 24.378], [8.085, 9.711, 15.485], [6.75, 8.909, 18.987], [8.351, 0.092, 24.002], [0.131, 0.183, 18.608], [4.396, 5.339, 24.373], [8.355, 7.09, 24.004], [1.639, 7.091, 22.614], [3.102, 3.589, 24.004], [7.203, 1.843, 24.431], [6.886, 7.09, 22.616], [5.766, 1.842, 22.904], [7.205, 8.84, 24.43], [9.186, 0.219, 20.199], [2.494, 1.418, 17.41], [5.767, 8.84, 22.905], [8.089, 8.876, 20.594], [4.291, -0.547, 15.781], [0.516, 1.842, 22.901], [6.818, 5.657, 16.768], [8.353, 3.592, 24.003], [1.63, 0.091, 22.613], [1.57, 1.696, 19.113], [0.518, 5.342, 22.904], [3.296, 2.134, 19.965], [6.925, 5.4, 18.866], [4.361, 7.097, 22.423], [4.393, 1.841, 24.372], [0.693, 0.363, 15.503], [8.955, 2.005, 16.814], [8.724, 4.325, 18.195], [7.081, 7.041, 14.53], [1.299, 7.197, 14.712], [9.645, 6.133, 16.148], [6.242, -0.438, 15.278], [5.883, 5.986, 15.274], [0.337, 3.704, 15.978], [5.406, 7.07, 18.688], [9.191, 3.715, 16.429], [5.539, 4.512, 14.341], [8.233, 7.663, 16.37], [4.407, 6.871, 15.732], [0.188, 7.071, 18.799], [8.014, 7.287, 18.533], [8.089, -0.243, 18.455], [6.733, 2.805, 13.905], [2.118, 8.528, 17.097], [3.38, 2.386, 14.861], [4.224, 8.413, 17.152], [9.615, 0.076, 16.629], [8.134, 3.83, 14.956], [6.311, 8.639, 16.761], [0.767, 7.078, 16.318], [6.323, 1.357, 15.244]]}, "run_times": ["melt and quench of 2 cells with the learned potential PET-MAD, 64 runs (170 atoms): 4,254 to 5,451 s each on 4 vCPUs (AMD EPYC).", "r²SCAN relaxation, 128 runs (170 atoms): 150 to 1,060 s each on 16 vCPUs (AMD EPYC, Intel Xeon).", "HSE06 single point, 4 runs (170 atoms): 448 to 1,343 s each on 16 vCPUs (AMD EPYC, Intel Xeon)."]}